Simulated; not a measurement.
{"formula": "NiIrSn2", "space_group": "Pnnm", "property": "relaxed structure and formation energy", "method": {"name": "r²SCAN", "program": "dft", "known_error": "On alloys and other crystals with few anions or none in our tests, it missed measured formation enthalpies by 0.05 eV per atom and volumes by 1.5% on average. Its competing phases and elements may have used any of our builds. Put on one zero, their energies agreed within 0.13 meV per atom in nine of ten, but about one magnetic run in fifty ended in another state."}, "notes": ["A learned potential took the relaxation's first steps, and DFT finished it. No distortion of lower symmetry was looked for, except any that an order of spins or orbitals brings, so the crystal may be unstable against one.", "The values with spin–orbit coupling rest on a further run, with no atom moved. All the others leave it out.", "The hull is built from a list of measured and predicted phases of these elements, in the same method. Most of those were relaxed by a learned potential and then loosely by DFT, which in a few left the potential's cell as it was.", "In our tests the cohesive energies of 22 transition metals missed by 0.4 eV per atom on average, and a compound carries its elements' errors in proportion.", "The states at the Fermi level are averaged over about 0.1 eV.", "The formation energy is relative to ferromagnetic fcc Ni, fcc Ir and grey Sn.", "Our list of phases has no other structure of this formula, so none was compared.", "r²SCAN puts grey tin, the reference for Sn, about 0.1 eV per atom too far below white tin, the metal (against the real difference in Mehl et al., arXiv:2010.07168). So a metal's formation energy can be about 0.1 eV too high for each Sn atom, as our fit to measured intermetallics also finds, with a wide scatter. That changes its energy above the hull only where elemental Sn is a competing phase."], "values": {"formation_energy_eV_per_atom": -0.262, "energy_above_hull_meV_per_atom": 0, "cohesive_energy_eV_per_atom": 4.84, "band_gap_eV": 0.0, "states_at_fermi_level_per_eV_per_atom": 0.42, "unenhanced_sommerfeld_coefficient_mJ_per_K2_per_mol_of_atoms": 1.0, "density_g_per_cm3": 11.01, "volume_Å3_per_atom": 18.42, "magnetic_order": "none", "formation_energy_with_spin_orbit_eV_per_atom": -0.253, "band_gap_with_spin_orbit_eV": 0.0, "states_at_fermi_level_with_spin_orbit_per_eV_per_atom": 0.42, "dimensions_of_bonding": 3, "is_polar": false, "nearest_neighbours_Å": {"Ni–Ir": 2.64, "Ni–Sn": 2.65}, "neighbours": {"Ni": "2 Ir at 2.64 Å and 6 Sn (4 at 2.65 and 2 at 2.69 Å)", "Ir": "2 Ni at 2.64 Å and 6 Sn (2 at 2.66 and 4 at 2.68 Å)", "Sn": "3 Ni (2 at 2.65 and 1 at 2.69 Å) and 3 Ir (1 at 2.66 and 2 at 2.68 Å)"}, "shortest_distances_of_other_pairs_Å": {"Sn–Sn": 3.5, "Ni–Ni": 3.98, "Ir–Ir": 3.98}, "lowest_mixture_of_other_formulas": [{"formula": "Ni3Sn2", "space_group": "Pnma", "share_of_atoms": 0.417, "formation_energy_eV_per_atom": -0.215, "structure_is_from": "the Materials Project"}, {"formula": "IrSn", "space_group": "P6_3/mmc", "share_of_atoms": 0.333, "formation_energy_eV_per_atom": -0.253, "structure_is_from": "the Materials Project"}, {"formula": "IrSn2", "space_group": "Fm-3m", "share_of_atoms": 0.25, "formation_energy_eV_per_atom": -0.298, "structure_is_from": "the Materials Project"}], "energy_above_that_mixture_meV_per_atom": -14}, "structure": {"cell": {"a": 5.288, "b": 7.005, "c": 3.978}, "sites": [["Ni", "2a", 0, 0, 0], ["Ir", "2d", 0, 0.5, 0.5], ["Sn", "4g", 0.2551, 0.3316, 0]], "relaxed_in": "r²SCAN", "before_relaxation": {"source": "a guess, made by putting other elements into another crystal's structure, and relaxing or resizing it with learned potentials", "space_group": "Pnnm", "cell": {"a": 5.308, "b": 6.988, "c": 3.988}, "sites": [["Ni", "2a", 0, 0, 0], ["Ir", "2d", 0, 0.5, 0.5], ["Sn", "4g", 0.2544, 0.3324, 0]]}}, "notes_on_the_results": {"notes": ["The relaxed crystal is itself among the listed phases, one built by analogy with a form of NiIrGe₂.", "No lower state came from starting with parallel or opposed spins."]}, "run_times": {"relaxation_and_ground_state": ["The learned potential PET-OMat, first guess at the structure, which DFT may not use (8 atoms): 8 s on 4 vCPUs (AMD EPYC).", "r²SCAN single point, 9 runs (8 atoms): from 10 s (224 k-points, light settings) to 26 s (224 k-points, spin-polarised, light settings) on 4 vCPUs (AMD EPYC), summing to 2.4 min.", "r²SCAN single point, 4 runs (16 atoms, spin-polarised, light settings): from 19 s (120 k-points) to 24 s (112 k-points) on 16 vCPUs (AMD EPYC), summing to 82 s.", "r²SCAN relaxation (8 atoms, 280 k-points, 5 steps): 13 s on 16 vCPUs (AMD EPYC).", "r²SCAN single point with band energies (8 atoms, 280 k-points, bands at 270 k-points): 13 s on 16 vCPUs (AMD EPYC).", "r²SCAN single point with density of states (8 atoms, 128 k-points, 1,024-point k-mesh for the density of states): 33 s on 4 vCPUs (AMD EPYC).", "r²SCAN+SOC single point with density of states (8 atoms, 128 k-points, 1,024-point k-mesh for the density of states): 33 s on 16 vCPUs (AMD EPYC).", "Together these used 50 vCPU-minutes."]}}